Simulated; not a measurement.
{"formula": "Rb3PbMg2Cl9", "space_group": "P-3m1", "property": "refractive index and optical absorption", "method": {"name": "r²SCAN+rVV10 by independent particles, moved to HSE06's gap, without excitons, local fields, phonons or spin–orbit coupling", "program": "dft", "known_error": "In our tests on 54 crystals with direct gaps over 1.2 eV, it missed the refractive index measured below the gap by 3% on average, while Abbe numbers were about a quarter too high, and absorption near the edge was often only half the measured."}, "notes": ["The onsets share the error of HSE06's gap. In our tests on ten halides of Tl or Pb, HSE06 without spin–orbit coupling missed the measured gap by 0.3 eV on average, either way.", "In our tests on five halides of Tl or Pb, HSE06's gap with the coupling was 0.4 to 1.0 eV narrower than the measured one.", "The remaining notes are on the crystal's structure and ground state.", "Without spin–orbit coupling, the gap in r²SCAN+rVV10 of a halide of Tl or Pb is typically about 10% too narrow.", "With spin–orbit coupling a gap in r²SCAN+rVV10 is usually too narrow, so it needn't be nearer the real one than the gap without."], "caution": "Some of these results are doubtful; see the notes after them.", "structure": {"cell": {"a": 7.27, "c": 9.103}, "sites": [["Rb", "1a", 0, 0, 0], ["Rb", "2d", "1/3", "2/3", 0.3195], ["Pb", "1b", 0, 0, 0.5], ["Mg", "2d", "1/3", "2/3", 0.8487], ["Cl", "3e", 0.5, 0, 0], ["Cl", "6i", 0.1755, 0.8245, 0.6882]], "relaxed_in": "r²SCAN+rVV10", "starting_structure": "a calculated one from the Alexandria database"}, "values": {"refractive_index_at_long_wavelengths": 1.74, "electronic_permittivity": 3.04, "refractive_index_at_589_nm": 1.78, "refractive_index_at_589_nm_by_polarisation": {"across c": 1.77, "along c": 1.79}, "birefringence_at_long_wavelengths": 0.014, "birefringence_at_589_nm": 0.015, "abbe_number": 33, "onset_of_direct_absorption_at_1_per_μm_eV": 5.34, "onset_above_band_gap_eV": 0.35, "onset_of_direct_absorption_at_10_per_μm_eV": 5.36, "direct_absorption_at_589_nm_per_μm": 0, "efficiency_of_an_ideal_solar_cell_0.5_μm_thick_by_direct_absorption_percent": 0.0}, "ground_state": {"method": "r²SCAN+rVV10", "program": "dft", "energy_above_hull_meV_per_atom": 37, "magnetic_order": "none"}, "notes_on_the_results": {"notes": ["Every transition is moved up by 0.50 eV, which makes the least direct gap 5.34 eV, as in HSE06. The band gap in HSE06 is 4.99 eV, and without phonons nothing is absorbed between the two.", "The transition across r²SCAN+rVV10's least direct gap, at M, is allowed: its Kane energy 2|p|²/m is 2.36 eV, as a mean over polarisations (3.5 across c and 0.01 along c).", "The polarisations' onsets lie close together: their spread, from where one reaches 1 per μm to where all do, is 0.01 eV.", "Up to 12 eV, the mean ε₂, smoothed by 0.1 eV, has peaks of 1.8 at 5.5 eV, 3.3 at 6.4 eV, 2.3 at 7.4 eV and 4.6 at 9.7 eV.", "Spin–orbit coupling, which is left out, narrows the least direct gap by 0.63 eV, and may move the onsets by as much."]}, "run_times": {"this_property": ["HSE06 single point with band energies (15 atoms, 18 k-points, bands at 2 k-points): 21 s on 16 vCPUs (Intel Xeon).", "r²SCAN+rVV10 single point with independent-particle optics (15 atoms, 48 k-points, 137 bands, k·p interpolation between the k-points): 95 s on 4 vCPUs (Intel Xeon).", "r²SCAN+rVV10 single point with independent-particle optics (15 atoms, 48 k-points, 1 k-point for the optics, 42 empty bands): 33 s on 4 vCPUs (Intel Xeon).", "Together these used 14 vCPU-minutes."]}}